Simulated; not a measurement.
{"title": "On HfF₄(100), one Hf atom takes 2 SCH₃ in exchange for the surface's halide", "sort": "ligand exchange", "process": "A model of a step in thermal atomic layer etching. Materials and reagents are varied systematically, so this pair needn't be a known or workable etch.", "surface": "HfF₄(100). The reacting atom is one of the top Hf atoms, chosen for its low coordination. It starts with 6 F as neighbours, of which 1 F is terminal.", "notation": "Each energy is that of its equation's right side less the left, so it's negative where energy is released. What isn't in square brackets is a gas.", "series": [{"series": "On fluorides and fluorinated surfaces, a metal atom takes 2 SCH₃ in exchange for the surface's halide", "what_changes": "the surface", "here": "HfF₄(100)"}, {"series": "On HfF₄(100), one Hf atom takes 2 of an anionic ligand in exchange for the surface's halide", "what_changes": "the ligand", "here": "SCH₃"}, {"series": "On HfF₄(100), one Hf atom takes one SCH₃ after another", "what_changes": "their number", "here": 2}], "method": {"slab": "The slab was cut from the crystal, at r²SCAN+rVV10's lattice, as a stoichiometric and nonpolar one whose ending the learned potential PET-MAD chose. Both its sides were relaxed in r²SCAN+rVV10 before its lowest atoms were held. For this record DFT relaxed all but the 54 held atoms of the slab's 160 (Hf₃₂F₁₂₈), in a periodic cell of 12.51 by 12.51 Å at 104° (1.52 nm²) that is 32.5 Å high.", "dft": "Plane-wave PAW DFT in our DFT code, with a cutoff of 570 eV (around which the plane waves fade out), the Γ point alone, Gaussian smearing of 0.02 eV and a dipole correction. Each gas is one molecule in a box, at the same cutoff. Structures were converged on r²SCAN+rVV10's own forces, to 0.03 eV/Å unless a doubt says otherwise, by our optimiser, in which a learned potential only chooses the next point. Each energy is then a single point with a search for lower electronic states, magnetic ones included. The values in HSE06-D3(BJ), rev-vdW-DF2, RPBE and ωB97M-V are such single points on r²SCAN+rVV10's structures, and not those methods' own minima or saddles. RPBE has no dispersion term, so can put a state that dispersion binds, as it does a large adsorbed molecule, far too high.", "search": "Each changed surface was searched with the potential PET-MAD-S 1.6, learned from r²SCAN without spin, with D3(BJ) added, in 144 to 480 relaxations from random starts, short hot dynamics, ligands placed anew and hops of anions. Only forms in which every ligand is whole and bonded to the reacting atom, and no other metal atom has moved by over 1.6 Å, were counted. Those counts include a deeper search, from new starts and with more moves of anions, for the surface with 2 SCH₃ on its Hf atom and 2 F fewer and the surface without its Hf atom and 4 F. The vacancy was also searched without the limit on moves, which gained 0.1 eV at most. More starts were then made from these states' forms and their relatives' (with other ligands, or more or fewer, on this slab or a like one), and most were first relaxed and ranked with a second learned potential. Such a start led DFT to the given form of [the surface with 2 SCH₃ on its Hf atom and 2 F fewer]. This record's counts and times leave out that ranking, and the starts that weren't kept. Molecules' shapes and spins were searched with the learned potential OrbMol-v2. DFT relaxed the lowest one or few of each, and its own lowest is given. A lower form may exist.", "crystal": "The bulk crystal is HfF₄ in the space group C2/c, relaxed in r²SCAN+rVV10, with a 3×3×4 mesh of k-points."}, "known_errors": ["This sort missed our check against the temperatures at which chlorosilanes and TiCl₄ begin to etch fluoride powders, which tests only an order. Over 17 cases, the energy of an atom's whole removal from one flat face in r²SCAN+rVV10 put 28 of 38 like pairs (74%) in the measured order, where the mark was 75% and chance gives 50%. Those cases rest on seven slabs, and no other ligand or sort of surface was tested.", "A search with twice the effort and another seed led DFT to a form of one of the changed surfaces over 0.1 eV lower in 11 of 46 repeated cases (by up to 1.33 eV). Those repeats were made without any deeper search. On halides, slabs with 1.5 to 2.1 times the atoms changed 12 cases' energies by 0.076 eV on average (2.1% of their mean size), and by at most 0.22. VASP, on the same structures and where it found the same total moments, changed 26 cases' energies by 0.035 eV on average (1.3% of their mean size), and by at most 0.18. A finer k-mesh changed 24 cases' energies by 0.007 eV on average (0.2% of their mean size), and by at most 0.08.", "With two or more ligands on the atom, one search alone can miss a far lower form. ", "Molecules and crystals passed our check of the changes between like cases, against measured or tabulated enthalpies, which include the vibrations that these energies lack. r²SCAN+rVV10's mean errors, with their shares of the enthalpies' mean size, were 0.17 eV (5%) for 19 sublimations of halides, 0.10 eV (9%) for 13 gaseous dimers and adducts, 0.31 eV (33%) for 9 gas reactions that each exchange two to four F for Cl (half of it from InF₃ alone) and 0.33 eV (35%) for 4 reactions that form gaseous acetylacetonates. In the first two groups its values mostly lie above the enthalpies. On r²SCAN+rVV10's structures the four shares were 4, 8, 50 and 52% in HSE06-D3(BJ); 11, 10, 39 and 46% in rev-vdW-DF2; 43, 42, 41 and 53% in RPBE; 4, 5, 35 and 24% in ωB97M-V.", "Energies are electronic ones, extrapolated to no smearing, with no zero-point, thermal or entropy terms and no spin–orbit coupling. They hold for this slab and coverage, and the slab's size wasn't varied for this case.", "These are differences between minima. No barrier was calculated, nor any decomposition of the ligands, and each gas is the one written molecule, though some would condense or form larger ones."], "values": [{"quantity": "energy to take up the last ligand from its acid", "definition": "[the surface with 1 SCH₃ on its Hf atom and 1 F fewer] + CH₃SH → [the surface with 2 SCH₃ on its Hf atom and 2 F fewer] + HF", "eV": {"r²SCAN+rVV10": 0.7, "HSE06-D3(BJ)": 0.57, "rev-vdW-DF2": 0.75, "ωB97M-V": 0.68}}, {"quantity": "energy for the atom to leave with its ligands", "definition": "[the surface with 2 SCH₃ on its Hf atom and 2 F fewer] → [the surface without its Hf atom and 4 F] + HfF₂(SCH₃)₂", "eV": {"r²SCAN+rVV10": 4.2, "HSE06-D3(BJ)": 3.91, "rev-vdW-DF2": 3.21, "ωB97M-V": 4.25}}, {"quantity": "energy for the atom to leave as its plain halide", "definition": "[the starting surface] → [the surface without its Hf atom and 4 F] + HfF₄", "eV": {"r²SCAN+rVV10": 3.65, "HSE06-D3(BJ)": 3.23, "rev-vdW-DF2": 2.69, "RPBE": 0.81, "ωB97M-V": 3.69}, "agreement": "The 4 methods with dispersion agree on the sign, and span 1.00 eV, or 27% of r²SCAN+rVV10's value. RPBE, without dispersion, has the same sign as r²SCAN+rVV10."}, {"quantity": "energy of the whole removal from this site", "definition": "[the starting surface] + 2 CH₃SH → [the surface without its Hf atom and 4 F] + HfF₂(SCH₃)₂ + 2 HF", "eV": {"r²SCAN+rVV10": 5.48, "HSE06-D3(BJ)": 4.91, "rev-vdW-DF2": 4.53, "RPBE": 2.79, "ωB97M-V": 5.56}, "agreement": "The 4 methods with dispersion agree on the sign, and span 1.03 eV, or 19% of r²SCAN+rVV10's value. RPBE, without dispersion, has the same sign as r²SCAN+rVV10."}, {"quantity": "energy of the whole removal from the bulk crystal", "definition": "[one Hf atom's share of the bulk crystal] + 2 CH₃SH → HfF₂(SCH₃)₂ + 2 HF", "eV": {"r²SCAN+rVV10": 4.56, "HSE06-D3(BJ)": 4.06, "rev-vdW-DF2": 3.82, "RPBE": 2.47, "ωB97M-V": 4.65}, "agreement": "The 4 methods with dispersion agree on the sign, and span 0.83 eV, or 18% of r²SCAN+rVV10's value. RPBE, without dispersion, has the same sign as r²SCAN+rVV10."}], "notes": ["In the search for the surface with 2 SCH₃ on its Hf atom and 2 F fewer, the learned potential met a form 0.29 eV below the given one, in which a ligand broke up or bonded to another atom than a metal's, and which DFT didn't calculate. That form was passed over, so the state may be metastable."], "states": {"about": "All of these are r²SCAN+rVV10's, unless a key names another method. An atom's number is its place in the cell, and a bonded neighbour is any atom within about 1.3 times the sum of the covalent radii. A slab's gap and edges are those of the whole thin slab at its k-points, surface states and underside included, so they aren't the material's own. Where a molecule has no bound empty level, its LUMO is a state of its box. The dipole is the whole cell's, and is positive where its positive end is on top. Numbers differ from state to state. Positions are those of the reacting atom, its ligands and their bonded neighbours, or of the atoms around a vacancy, with the vacuum along +z.", "each": [{"state": "the starting surface", "formula": "Hf₃₂F₁₂₈", "bonded_neighbours_Å": {"Hf30": "F148 1.87, F128 2.01, F134 2.02, F117 2.02, F139 2.04, F109 2.11"}, "bonds_that_tie_it_to_the_surface_Å": {"Hf30": [2.01, 2.02, 2.02, 2.04, 2.11]}, "bader_charges_e": {"Hf30": 2.91}, "gap_eV": {"r²SCAN+rVV10": 6.05, "HSE06-D3(BJ)": 7.61}, "band_edges_from_the_vacuum_eV": {"r²SCAN+rVV10": {"highest_filled": -10.83, "lowest_empty": -4.78}, "HSE06-D3(BJ)": {"highest_filled": -11.99, "lowest_empty": -4.38}}, "dipole_e_Å": 0.0, "positions_Å": "Hf30 4.20 6.51 17.83; F109 5.38 6.00 16.17; F117 4.10 4.52 18.15; F128 5.95 7.34 18.35; F134 3.69 8.34 17.14; F139 2.76 6.08 16.46; F148 3.32 6.80 19.46"}, {"state": "the surface with 1 SCH₃ on its Hf atom and 1 F fewer", "formula": "Hf₃₂CH₃SF₁₂₇", "other_starts_relaxed_by_dft_lie_higher_by_eV": [0.03, 0.22, 0.27], "bonded_neighbours_Å": {"Hf30": "F147 1.88, F117 2.02, F133 2.02, F138 2.05, F109 2.12, S160 2.50"}, "bonds_that_tie_it_to_the_surface_Å": {"Hf30": [2.02, 2.02, 2.05, 2.12]}, "ligands'_bonds_to_metal_atoms_Å": ["SCH₃: S160–Hf21 2.65, S160–Hf30 2.50"], "rise_from_its_starting_place_Å": 0.04, "bader_charges_e": {"Hf30": 2.79, "S160": -0.64, "sum over the ligands": -0.47}, "gap_eV": {"r²SCAN+rVV10": 3.91, "HSE06-D3(BJ)": 4.92}, "dipole_e_Å": 0.39}, {"state": "the surface with 2 SCH₃ on its Hf atom and 2 F fewer", "formula": "Hf₃₂C₂H₆S₂F₁₂₆", "other_starts_relaxed_by_dft_lie_higher_by_eV": [0.1, 0.21, 0.28, 0.28], "bonded_neighbours_Å": {"Hf30": "F146 1.89, F133 2.06, F117 2.06, F138 2.08, F109 2.21, S164 2.59, S159 2.77"}, "bonds_that_tie_it_to_the_surface_Å": {"Hf30": [2.06, 2.06, 2.08, 2.21]}, "ligands'_bonds_to_metal_atoms_Å": ["SCH₃: S159–Hf24 2.61, S159–Hf30 2.77", "SCH₃: S164–Hf21 2.63, S164–Hf30 2.59"], "rise_from_its_starting_place_Å": 0.11, "bader_charges_e": {"Hf30": 2.74, "S159": -0.62, "S164": -0.62, "sum over the ligands": -0.97}, "gap_eV": {"r²SCAN+rVV10": 3.3, "HSE06-D3(BJ)": 4.29}, "band_edges_from_the_vacuum_eV": {"r²SCAN+rVV10": {"highest_filled": -7.3, "lowest_empty": -4.0}, "HSE06-D3(BJ)": {"highest_filled": -7.89, "lowest_empty": -3.6}}, "dipole_e_Å": 0.65, "positions_Å": "Hf21 7.68 8.75 17.91; Hf24 3.03 2.74 17.83; Hf30 3.99 6.35 17.94; F109 5.40 6.10 16.26; F117 4.42 4.33 17.92; F133 3.68 8.26 17.22; F138 2.87 6.08 16.21; F146 3.52 7.03 19.65; S159 1.75 4.86 18.65; C160 1.71 4.84 20.47; H161 0.87 4.21 20.77; H162 2.64 4.44 20.87; H163 1.55 5.86 20.81; S164 6.38 6.68 18.89; C165 6.20 7.14 20.64; H166 5.67 8.08 20.72; H167 5.65 6.35 21.15; H168 7.21 7.23 21.04"}, {"state": "CH₃SH", "formula": "CH₄S", "bonded_neighbours_Å": {"H1": "S2 1.34"}, "bader_charges_e": {"H1": -0.06, "S2": 0.02}}, {"state": "HF", "formula": "HF", "bonded_neighbours_Å": {"H1": "F2 0.92"}, "bader_charges_e": {"H1": 0.72, "F2": -0.72}}, {"state": "the surface without its Hf atom and 4 F", "formula": "Hf₃₁F₁₂₄", "other_starts_relaxed_by_dft_lie_higher_by_eV": [0.05, 0.13, 0.31], "bonded_neighbours_Å": {"F136": "Hf30 1.91", "F115": "Hf24 1.88", "Hf21": "F126 1.88, F138 1.89, F108 2.01, F109 2.11, F125 2.13, F112 2.14", "Hf24": "F115 1.88, F140 1.89, F141 2.03, F116 2.07, F121 2.11, F130 2.13", "Hf29": "F143 1.86, F129 2.03, F123 2.05, F128 2.06, F127 2.06, F137 2.08", "Hf22": "F52 2.02, F50 2.03, F112 2.04, F53 2.04, F45 2.08, F118 2.08, F111 2.09", "F126": "Hf21 1.88", "Hf25": "F139 1.88, F131 1.91, F122 2.13, F141 2.14, F117 2.15, F114 2.16, F108 2.20"}, "gap_eV": {"r²SCAN+rVV10": 5.8, "HSE06-D3(BJ)": 7.39}, "dipole_e_Å": -0.1, "positions_Å": "Hf21 -1.84 -3.47 17.81; Hf22 -2.16 -6.42 15.01; Hf24 2.93 2.53 17.92; Hf25 -0.41 0.39 17.89; Hf29 2.57 10.26 16.90; F115 2.97 4.06 19.01; F126 -1.27 -4.56 19.22; F136 2.88 6.15 16.21"}, {"state": "HfF₂(SCH₃)₂", "formula": "HfC₂H₆S₂F₂", "other_starts_relaxed_by_dft_lie_higher_by_eV": [0.09], "bonded_neighbours_Å": {"Hf1": "F3 1.89, F2 1.89, S4 2.40, S9 2.40"}, "bader_charges_e": {"Hf1": 2.45, "F2": -0.7, "F3": -0.7, "S4": -0.56, "S9": -0.56}, "homo_lumo_gap_eV": {"r²SCAN+rVV10": 4.13, "HSE06-D3(BJ)": 5.0}, "positions_Å": "Hf1 8.21 7.57 8.72; F2 8.41 7.00 10.50; F3 7.12 6.44 7.67; S4 7.26 9.78 8.77; C5 7.11 9.80 6.93; H6 6.07 10.01 6.68; H7 7.76 10.58 6.54; H8 7.38 8.85 6.46; S9 10.36 7.69 7.66; C10 11.03 8.69 9.05; H11 11.27 9.69 8.69; H12 10.34 8.79 9.89; H13 11.93 8.20 9.42"}, {"state": "HfF₄", "formula": "HfF₄", "bonded_neighbours_Å": {"Hf1": "F5 1.89, F2 1.89, F4 1.89, F3 1.89"}, "bader_charges_e": {"Hf1": 2.78, "F5": -0.69}}]}, "run_times": ["r²SCAN+rVV10 relaxation in our DFT code, with the learned potential PET-MAD choosing the steps, 18 runs (155 to 168 atoms): 59 to 516 s each on 16 vCPUs (AMD EPYC, AMD EPYC 9755, Intel Xeon).", "r²SCAN+rVV10 single point in our DFT code, with a search for lower electronic states, 18 runs (155 to 168 atoms): 144 to 727 s each on 16 vCPUs (AMD EPYC, AMD EPYC 9755, Intel Xeon, Intel Xeon Platinum 8488C).", "search for low forms with the learned potential PET-MAD and D3(BJ), 5 runs (155 to 168 atoms): 1,837 to 5,680 s each on 16 vCPUs (AMD EPYC, Intel Xeon).", "search for low forms with the learned potential PET-MAD and D3(BJ), 3 runs (155 to 160 atoms): 2,916 to 3,122 s each on 32 vCPUs (AMD EPYC).", "rev-vdW-DF2 single point in our DFT code, with a search for lower electronic states, 5 runs (155 to 168 atoms): 68 to 348 s each on 16 vCPUs (AMD EPYC, AMD EPYC 9755, Intel Xeon).", "RPBE single point in our DFT code, with a search for lower electronic states, 5 runs (155 to 168 atoms): 55 to 187 s each on 16 vCPUs (AMD EPYC, AMD EPYC 9755).", "HSE06-D3(BJ) single point in our DFT code, with a search for lower electronic states, 2 runs (155 to 160 atoms): 26 to 29 s each on one H200.", "ωB97M-V single point in our DFT code, with a search for lower electronic states, 2 runs (155 to 160 atoms): 72 to 75 s each on one H200.", "HSE06-D3(BJ) single point in our DFT code, with a search for lower electronic states (164 atoms): 1,809 s on 16 vCPUs (Intel Xeon).", "a run of our DFT code that needed more memory (164 atoms): 1,563 s on 16 vCPUs (AMD EPYC).", "ωB97M-V single point in our DFT code, with a search for lower electronic states, 3 runs (155 to 168 atoms): 77 to 99 s each on one H100.", "HSE06-D3(BJ) single point in our DFT code, with a search for lower electronic states, 2 runs (155 to 168 atoms): 26 to 31 s each on one H100.", "search for a molecule's low forms with the learned potential OrbMol-v2, 4 runs (2 to 13 atoms): 11 to 53 s each on 8 vCPUs (AMD EPYC, Intel Xeon).", "r²SCAN+rVV10 relaxation of a molecule in our DFT code, with the learned potential OrbMol-v2 choosing the steps, 5 runs (2 to 13 atoms): 12 to 61 s each on 16 vCPUs (AMD EPYC, Intel Xeon).", "r²SCAN+rVV10 single point of a molecule in our DFT code, with a search for lower electronic states, 5 runs (2 to 13 atoms): 32 to 226 s each on 8 vCPUs (AMD EPYC, Intel Xeon).", "rev-vdW-DF2 single point of a molecule in our DFT code, with a search for lower electronic states, 4 runs (2 to 13 atoms): 18 to 102 s each on 8 vCPUs (AMD EPYC, Intel Xeon).", "RPBE single point of a molecule in our DFT code, with a search for lower electronic states, 4 runs (2 to 13 atoms): 9 to 71 s each on 8 vCPUs (AMD EPYC, Intel Xeon).", "HSE06-D3(BJ) single point of a molecule in our DFT code, with a search for lower electronic states, 2 runs (2 to 6 atoms): 19 to 25 s each on 8 vCPUs (AMD EPYC).", "ωB97M-V single point of a molecule in our DFT code, with a search for lower electronic states, 2 runs (2 to 6 atoms): 66 to 85 s each on 8 vCPUs (AMD EPYC).", "HSE06-D3(BJ) single point of a molecule in our DFT code, with a search for lower electronic states (13 atoms): 48 s on 16 vCPUs (AMD EPYC).", "ωB97M-V single point of a molecule in our DFT code, with a search for lower electronic states (13 atoms): 155 s on 16 vCPUs (AMD EPYC).", "HSE06-D3(BJ) single point of a molecule in our DFT code, with a search for lower electronic states (5 atoms): 11 s on one H200.", "ωB97M-V single point of a molecule in our DFT code, with a search for lower electronic states (5 atoms): 17 s on one H100.", "r²SCAN+rVV10 single point of the bulk crystal in our DFT code, with a search for lower electronic states (30 atoms): 32 s on 16 vCPUs (AMD EPYC).", "rev-vdW-DF2 single point of the bulk crystal in our DFT code, with a search for lower electronic states (30 atoms): 13 s on 16 vCPUs (AMD EPYC).", "RPBE single point of the bulk crystal in our DFT code, with a search for lower electronic states (30 atoms): 12 s on 16 vCPUs (AMD EPYC).", "HSE06-D3(BJ) single point of the bulk crystal in our DFT code, with a search for lower electronic states (30 atoms): 26 s on one H200.", "ωB97M-V single point of the bulk crystal in our DFT code, with a search for lower electronic states (30 atoms): 43 s on one H200."]}